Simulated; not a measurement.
{"formula": "K2MgTe2", "space_group": "Ibam", "property": "Bader charges", "method": {"name": "r²SCAN+rVV10, with Bader's analysis of the density", "program": "our DFT code", "known_error": "In our tests on over 100 crystals, our DFT code's and VASP's mean charges of an element differed by 0.01 e in the median, and by about 0.3 e at most, in perchlorates, where our DFT code's match a calculation with all the electrons."}, "notes": ["A Bader charge is not an oxidation state: in a salt it's usually smaller, and in an alloy it also counts how the atoms share the space.", "Our own script averages the atoms' charges, and gives any maximum of the density on a bond between two like atoms of a non-metal or metalloid to those atoms.", "The values leave out spin–orbit coupling.", "The remaining notes are on the crystal's structure and ground state.", "The gap in r²SCAN+rVV10 is typically 20 to 30% too narrow, by our tests."], "values": {"mean_charges_e": {"K": 0.8, "Mg": 1.59, "Te": -1.6}, "mean_basin_volumes_Å3": {"K": 24.2, "Mg": 7.2, "Te": 64.4}}, "structure": {"cell": {"a": 7.507, "b": 14.108, "c": 6.974}, "sites": [["K", "8j", 0.1703, 0.3563, 0], ["Mg", "4a", 0, 0, 0.25], ["Te", "8j", 0.2052, 0.1099, 0]], "relaxed_in": "r²SCAN+rVV10", "starting_structure": "a calculated one, made by putting other elements into a structure from the Materials Project or the Crystallography Open Database and relaxing it with the learned potential PET-OMat"}, "ground_state": {"method": "r²SCAN+rVV10", "program": "our DFT code", "energy_above_hull_meV_per_atom": 0, "magnetic_order": "none"}, "run_times": {"this_property": ["Our DFT code, r²SCAN+rVV10 single point with Bader charges (10 atoms, 120 k-points): 40 s on 4 vCPUs (Intel Xeon)."]}}